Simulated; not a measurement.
{"formula": "Ti3Fe8Si", "space_group": "R3m", "property": "orbital make-up of the electronic states", "method": {"name": "r²SCAN, with Löwdin's projections of the states", "program": "our DFT code", "known_error": "In our tests on 61 crystals, our DFT code and VASP agreed within 0.05 eV on a centre and 1 point on a share nine times in ten, but another choice of orbitals often changes a share by 10 to 60% of itself, and typically moves a centre by 0.1 eV, or by 0.3 for an early metal's d and 0.7 for a metal's p."}, "notes": ["Our DFT code projects the states on free atoms' orbitals, made orthogonal by Löwdin's method, and our own script averages over energy, so counts and shares are approximate.", "A shell's centre is the mean energy of the middle 80% of its filled states, over all its element's atoms, and its marks are the means around their 10% and 90% points. Its count includes its share of the bonds, so a formally empty shell has one too.", "Energies are from the Fermi level, and states are counted down to −12 eV, or −17 for Ti 3d and Si 3p. A shell may have gaps between its marks, so its centre is a mean and needn't be a level. Weight in a distant band can pull a mark far out, and the centre too.", "Densities of states are of both spins, and are converged to about 5%, except beside narrow peaks and in dips. Those at the Fermi level are averaged over about 0.1 eV, so beside a steep edge they take in its tail.", "The rest of the states lies in shells that aren't named, such as most elements' outer s, or in no orbital, as between the atoms. Most metals' empty p shells aren't projected on, so their neighbours' counts and shares take in part of that weight.", "The remaining notes are on the crystal's structure and ground state.", "r²SCAN puts the magnetic metals Cr, Fe and Co too low in energy beside many of their compounds, so one that has been made can seem unstable, most of all where that element is among its competing phases.", "r²SCAN can give a metal moments that are too large, or that the real one lacks, and can choose the wrong order."], "values": {"filled_shells": {"Ti 3d": {"electrons_per_atom": 2.9, "centre_eV": -2.01, "lower_mark_eV": -4.3, "upper_mark_eV": -0.6}, "Fe 3d": {"electrons_per_atom": 6.8, "centre_eV": -2.59, "lower_mark_eV": -4.5, "upper_mark_eV": -0.9}, "Si 3p": {"electrons_per_atom": 3.3, "centre_eV": -4.02, "lower_mark_eV": -6.2, "upper_mark_eV": -1.0}}, "states_at_the_fermi_level_per_eV_per_atom": 0.56, "mean_states_per_eV_per_atom_in_ranges_from_the_fermi_level": {"−1.5 to 0 eV": 1.06, "−0.3 to 0 eV": 0.53, "0 to 0.3 eV": 0.49, "0 to 1.5 eV": 0.85}, "shares_at_the_fermi_level_percent": {"Fe 3d": 55, "Ti 3d": 23, "Si 3p": 6, "the rest": 15}, "states_at_the_fermi_level_per_eV_per_atom_of_its_element": {"Ti 3d": 0.52, "Fe 3d": 0.46, "Si 3p": 0.42}}, "structure": {"cell": {"a": 4.789, "c": 23.46}, "sites": [["Ti", "3a", 0, 0, 0], ["Ti", "3a", 0, 0, 0.1277], ["Ti", "3a", 0, 0, 0.506], ["Fe", "3a", 0, 0, 0.3145], ["Fe", "3a", 0, 0, 0.8147], ["Fe", "9b", 0.1672, 0.8328, 0.3975], ["Fe", "9b", 0.1669, 0.8331, 0.8986], ["Si", "3a", 0, 0, 0.6285]], "relaxed_in": "r²SCAN", "starting_structure": "a guess, made by putting other elements into a known structure and scaling its cell"}, "ground_state": {"method": "r²SCAN", "program": "our DFT code", "energy_above_hull_meV_per_atom": 126, "magnetic_order": "ferrimagnetic"}, "notes_on_the_results": {"notes": ["Within 1.5 eV of the Fermi level the density of states, per eV and atom and averaged over about 0.1 eV, is highest (2.26) at the lower end of that range. Within 1.5 eV of the Fermi level it is lowest (0.45) at +0.20 eV."]}, "run_times": {"this_property": ["Our DFT code, r²SCAN single point with density of states (12 atoms, 9×9×9 k-mesh, 16×16×16 k-mesh for the density of states, spin-polarised): 2.7 min on 16 vCPUs (AMD EPYC)."]}}